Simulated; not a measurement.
{"formula": "Cr4Mn2Ga3C3", "space_group": "C2/c", "property": "Bader charges", "method": {"name": "r²SCAN, with Bader's analysis of the density", "program": "our DFT code", "known_error": "In our tests on over 100 crystals, our DFT code's and VASP's mean charges of an element differed by 0.01 e in the median, and by about 0.3 e at most, in perchlorates, where our DFT code's match a calculation with all the electrons."}, "notes": ["A Bader charge is not an oxidation state: in a salt it's usually smaller, and in an alloy it also counts how the atoms share the space.", "Our own script averages the atoms' charges, and gives any maximum of the density on a bond between two like atoms of a non-metal or metalloid to those atoms.", "Electrons between the atoms, as in an electride, count as an atom's unless the density has a maximum there.", "The remaining notes are on the crystal's structure and ground state.", "r²SCAN can give a metal moments that are too large, or that the real one lacks, and can choose the wrong order."], "structure": {"cell": {"a": 8.676, "b": 5.04, "c": 12.977, "beta": 102.98}, "sites": [["Cr", "8f", 0.1111, 0.0871, 0.0843], ["Cr", "8f", 0.224, 0.0817, 0.4158], ["Mn", "8f", 0.051, 0.4179, 0.9065], ["Ga", "4e", 0, 0.9284, 0.25], ["Ga", "8f", 0.1725, 0.4117, 0.2503], ["C", "4c", 0.25, 0.25, 0], ["C", "8f", 0.0831, 0.2506, 0.5]], "relaxed_in": "r²SCAN", "starting_structure": "a calculated one from the Open Quantum Materials Database"}, "values": {"mean_charges_e": {"Cr": 1.0, "Mn": 0.82, "Ga": -0.36, "C": -1.51}, "mean_basin_volumes_Å3": {"Cr": 9.6, "Mn": 10.2, "Ga": 16.5, "C": 9.9}}, "ground_state": {"method": "r²SCAN", "program": "our DFT code", "energy_above_hull_meV_per_atom": 0, "magnetic_order": "antiferromagnetic"}, "run_times": {"this_property": ["Our DFT code, r²SCAN single point with Bader charges (24 atoms, 363 k-points, spin-polarised): 6.4 min on 16 vCPUs (Intel Xeon)."]}}